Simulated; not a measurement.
{"formula": "Pd2Pt3Ga8", "space_group": "Cmmm", "property": "Bader charges", "method": {"name": "r²SCAN, with Bader's analysis of the density", "program": "our DFT code", "known_error": "In our tests on over 100 crystals, our DFT code's and VASP's mean charges of an element differed by 0.01 e in the median, and by about 0.3 e at most, in perchlorates, where our DFT code's match a calculation with all the electrons."}, "notes": ["Sites are numbered by element in the order of the structure's list, and are given only where an element's atoms differ by 0.05 e or more.", "A Bader charge is not an oxidation state: in a salt it's usually smaller, and in an alloy it also counts how the atoms share the space.", "Our own script averages the atoms' charges, and gives any maximum of the density on a bond between two like atoms of a non-metal or metalloid to those atoms.", "Electrons between the atoms, as in an electride, count as an atom's unless the density has a maximum there.", "The values leave out spin–orbit coupling."], "values": {"mean_charges_e": {"Pd": -0.88, "Pt": -1.07, "Ga": 0.62}, "charges_of_unlike_sites_e": {"Pt1": -0.73, "Pt2": -1.24}, "mean_basin_volumes_Å3": {"Pd": 19.4, "Pt": 21.0, "Ga": 14.2}}, "structure": {"cell": {"a": 8.436, "b": 11.965, "c": 4.262}, "sites": [["Pd", "4i", 0, 0.2467, 0], ["Pt", "2a", 0, 0, 0], ["Pt", "4h", 0.2474, 0, 0.5], ["Ga", "4j", 0, 0.1353, 0.5], ["Ga", "4j", 0, 0.3753, 0.5], ["Ga", "8p", 0.2366, 0.3723, 0]], "relaxed_in": "r²SCAN", "starting_structure": "a calculated one from the Alexandria database"}, "ground_state": {"method": "r²SCAN", "program": "our DFT code", "energy_above_hull_meV_per_atom": 101, "magnetic_order": "none"}, "run_times": {"this_property": ["Our DFT code, r²SCAN single point with Bader charges (13 atoms, 432 k-points): 15 s on 16 vCPUs (Intel Xeon)."]}}